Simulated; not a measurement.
{"formula": "La3Te4", "space_group": "I-43d", "property": "sound speeds, the Debye temperature, and rough estimates of the thermal conductivity", "method": {"name": "Christoffel's equation for sound, starting from the crystal as relaxed in r²SCAN", "program": "VASP 6.6.1", "run_in": "r²SCAN", "by_quantity": ["Debye temperature, longitudinal speed of sound, transverse speed of sound: r²SCAN, from the elastic constants"], "in_general": "The elastic constants, from strained cells in the ground state's own method, give the speeds and the Debye temperature. Cahill's model gives the conductivity of a glass, and Slack's formula a rough one for the crystal, with no scattering calculated and the anharmonicity guessed from Poisson's ratio. In our test on 51 measured crystals, with r²SCAN's elastic constants, Slack's was typically off by a factor of 2.6, either way. The ground state's own program gives the stresses. Our own scripts fit the elastic constants to them, and apply the published formulas."}, "caution": "Some of these results are doubtful; see the notes after them.", "values": {"longitudinal_sound_speed_of_a_polycrystal_in_km/s": 3.51, "shear_sound_speed_of_a_polycrystal_in_km/s": 1.79, "Debye_mean_of_the_sound_speeds_in_km/s": 2.01, "highest_sound_speed_in_any_direction_in_km/s": 3.61, "lowest_sound_speed_in_any_direction_in_km/s": 1.7, "acoustic_impedance_of_a_polycrystal_in_MRayl": 23.6, "Debye_temperature_from_the_elastic_constants_in_K": 187, "least_lattice_thermal_conductivity_at_300_K_by_Cahill's_model_in_W/(m_K)": 0.37, "lattice_thermal_conductivity_at_300_K_by_Slack's_formula_in_W/(m_K)": null}, "structure": {"cell": {"a": 9.717}, "sites": [["La", "12a", 0.375, 0, 0.25], ["Te", "16c", 0.0747, 0.0747, 0.0747]], "relaxed_in": "r²SCAN", "starting_structure": "a measured one from the Crystallography Open Database"}, "notes_on_the_results": {"notes": ["Sound, from the elastic constants by VASP's r²SCAN: in a polycrystal 3.51 km/s lengthwise and 1.79 in shear, from a bulk modulus of 54.0 GPa, a shear modulus of 21.6 GPa and a density of 6.71 g/cm³. Its acoustic impedance is 23.6 MRayl.", "The three waves' speeds in km/s are 3.61, 1.70 and 1.70 along a. Over all directions they range from 1.70 to 3.61.", "Debye temperature: 187 K, from a mean speed of 2.01 km/s, which is over the single crystal's directions and weights the slowest waves most.", "Cahill's model gives 0.37 W/(m K) at 300 K for the conductivity that its lattice would have as a glass, which is roughly the least that it could have.", "In r²SCAN it is a metal, whose electrons carry and scatter heat, so Slack's estimate is left out.", "A strain moves atoms by up to 0.08 Å, so a constant may depend on the strain's size."]}, "run_times": {"this_calculation": ["The learned potential PET-OMat, finite-difference Hessian to precondition DFT's relaxation, 3 runs (14 atoms): 9 to 11 s each on 4 vCPUs (Intel Xeon), summing to 29 s.", "VASP, r²SCAN relaxation in a fixed cell for the elastic constants, 2 runs (14 atoms, 7×7×7 k-mesh): 18 min (5 steps) and 28 min (4 steps) on 32 vCPUs (AMD EPYC).", "VASP, r²SCAN relaxation in a fixed cell for the elastic constants (14 atoms, 7×7×7 k-mesh, 2 steps): 7.1 min on 16 vCPUs (AMD EPYC).", "VASP, r²SCAN single point for the elastic constants (14 atoms, 7×7×7 k-mesh): 8.9 min on 4 vCPUs (AMD EPYC).", "Together these used 27 vCPU-hours."]}}